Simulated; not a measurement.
{"formula": "NaNiPaSe3", "space_group": "Cmcm", "property": "refractive index and optical absorption", "method": {"name": "r²SCAN by independent particles, moved to HSE06's gap, without excitons, local fields, phonons or spin–orbit coupling", "program": "dft", "known_error": "In our tests on 54 crystals with direct gaps over 1.2 eV, it missed the refractive index measured below the gap by 3% on average, while Abbe numbers were about a quarter too high, and absorption near the edge was often only half the measured."}, "notes": ["The onsets share the error of HSE06's gap. In our three tests on gaps that end in an empty f level, HSE06 without spin–orbit coupling lay 0 to 1.1 eV above the measured optical gap.", "Coordinates of k are in the reciprocal axes of the conventional cell.", "The remaining notes are on the crystal's structure and ground state.", "Few compounds of Pa have been made, so a missing competing phase is likelier than usual.", "With spin–orbit coupling a gap in r²SCAN is usually too narrow, so it needn't be nearer the real one than the gap without."], "caution": "Some of these results are doubtful; see the notes after them.", "structure": {"cell": {"a": 3.96, "b": 13.62, "c": 10.326}, "sites": [["Na", "4c", 0, 0.2477, 0.25], ["Ni", "4c", 0, 0.5227, 0.25], ["Pa", "4a", 0, 0, 0], ["Se", "4c", 0, 0.9203, 0.25], ["Se", "8f", 0, 0.3645, 0.5745]], "relaxed_in": "r²SCAN", "starting_structure": "a calculated one from the Alexandria database"}, "values": {"refractive_index_at_long_wavelengths": 3.05, "electronic_permittivity": 9.29, "refractive_index_at_589_nm": 3.63, "refractive_index_at_589_nm_by_polarisation": {"along a": 3.71, "along b": 2.87, "along c": 4.27}, "birefringence_at_long_wavelengths": 0.736, "birefringence_at_589_nm": 1.396, "abbe_number": null, "onset_of_direct_absorption_at_1_per_μm_eV": 1.43, "onset_above_band_gap_eV": 0.1, "onset_of_direct_absorption_at_10_per_μm_eV": 1.84, "direct_absorption_at_589_nm_per_μm": 32, "efficiency_of_an_ideal_solar_cell_0.5_μm_thick_by_direct_absorption_percent": 30.1}, "ground_state": {"method": "r²SCAN", "program": "dft", "energy_above_hull_meV_per_atom": 0, "magnetic_order": "none"}, "notes_on_the_results": {"notes": ["Every transition is moved up by 0.79 eV, which makes the least direct gap 1.37 eV, as in HSE06. The band gap in HSE06 is 1.33 eV, and without phonons nothing is absorbed between the two.", "The transition across r²SCAN's least direct gap, at the zone-boundary point k = (0, 1, 0), is forbidden or nearly so: its Kane energy 2|p|²/m is under 0.01 eV. The first transition at that point whose mean Kane energy is 1 eV or more lies 3.01 eV higher.", "Some polarisation reaches 1 per μm at 1.42 eV, and at 1.66 eV all of them do, a spread of 0.25 eV. By axis, it is first reached at 1.42 eV along a, 1.66 eV along b and 1.57 eV along c.", "Up to 8 eV, the mean ε₂, smoothed by 0.1 eV, has peaks of 11 at 2.1 eV, 8.6 at 4.4 eV and 6.7 at 6.5 eV.", "Light of 589 nm lies above the direct gap, so the index there is the real part of a complex one, which we haven't tested and which can change fast with the wavelength. The mean index doesn't rise from 656 nm to 486, where it is 4.11 and 2.68, so it has no Abbe number.", "Sunlight (AM1.5G) offers 35.3 mA/cm² above the band gap of 1.33 eV, of which a film 500 nm thick on a mirror, with no reflection at its front, absorbs 31.7. With only the radiative loss of a perfect absorber with that gap, a film's efficiency would be 30.1%. That is as uncertain as the absorption near the edge.", "The shift exceeds the gap that it corrects, so the strength of the absorption near the edge is uncertain. If p, d or f levels of Pa form a band edge, spin–orbit coupling mixes them, which can brighten a weak or forbidden transition, though not one that parity forbids, and can shrink the spread between polarisations. r²SCAN misplaces the f levels of Pa, so the transitions from or to them are unreliable.", "Spin–orbit coupling, which is left out, narrows the least direct gap by 0.09 eV, and may move the onsets by as much.", "The remaining notes are on the crystal's structure and ground state.", "At its size, the gap in r²SCAN is typically 20 to 40% too narrow, by our tests, and can be under half the real one."]}, "run_times": {"this_property": ["HSE06 single point with band energies (12 atoms, 81 k-points, bands at 5 k-points): 4.7 min on 16 vCPUs (Intel Xeon).", "r²SCAN single point with independent-particle optics (12 atoms, 108 k-points, 174 bands, k·p interpolation between the k-points): 3.1 min on 4 vCPUs (Intel Xeon).", "r²SCAN single point with independent-particle optics (12 atoms, 108 k-points, 1 k-point for the optics, 52 empty bands): 70 s on 4 vCPUs (Intel Xeon).", "Together these used 93 vCPU-minutes."]}}